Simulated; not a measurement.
{"formula": "Ga2Al4O9", "space_group": "P-3c1", "property": "spin–orbit splittings at the band edges", "method": {"name": "r²SCAN with spin–orbit coupling", "program": "dft", "known_error": "In our tests on 11 semiconductors with no atom heavier than tellurium, r²SCAN's split-off energies were typically 5% under the measured ones (in Carrier and Wei, arXiv:cond-mat/0403409), while its gaps are usually too narrow, and its spin splittings have had only one test against measurement (Sakano et al., arXiv:1205.3005)."}, "notes": ["The bands, and so the gap, were made self-consistent with spin–orbit coupling, with no atom moved.", "The crystal has an inversion, which with time reversal keeps every level twofold, so no band's spins are split.", "Coordinates of k are in the reciprocal axes of the conventional cell.", "The remaining notes are on the crystal's structure and ground state.", "The gap in r²SCAN is typically 20 to 30% too narrow, by our tests."], "values": {"r²SCAN_gap_without_the_coupling_eV": 5.56, "r²SCAN_gap_with_the_coupling_eV": 5.56, "valence_top_at": "near k = (0.11, 0.11, 0)", "conduction_bottom_at": "Γ", "valence_spin_splitting_meV": 0, "valence_spin_splitting_coefficient_α_eV_Å": 0, "conduction_spin_splitting_meV": 0, "conduction_spin_splitting_coefficient_α_eV_Å": 0}, "structure": {"cell": {"a": 4.834, "c": 13.153}, "sites": [["Ga", "4c", 0, 0, 0.1448], ["Al", "4d", "1/3", "2/3", 0.0181], ["Al", "4d", "1/3", "2/3", 0.3142], ["O", "6f", 0.3159, 0, 0.25], ["O", "12g", 0.0275, 0.3713, 0.918]], "relaxed_in": "r²SCAN", "starting_structure": "a calculated one from the Alexandria database"}, "ground_state": {"method": "r²SCAN", "program": "dft", "energy_above_hull_meV_per_atom": 14, "magnetic_order": "none"}, "notes_on_the_results": {"notes": ["Without the coupling, neither edge is a threefold level that lies clear of the other bands, so no split-off energy is given."]}, "run_times": {"this_property": ["r²SCAN+SOC single point with band energies (30 atoms, 50 k-points, with a search for the band edges): 5.3 min on 16 vCPUs (Intel Xeon)."]}}